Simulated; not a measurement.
{"material": "amorphous Al₂Hf₂O₇ on monolayer WSe₂", "family": "amorphous insulators on monolayer channels", "design": {"channel": "WSe2", "host": "Hf", "guest": "Al", "share": 0.5, "nitrogen": 0}, "what": "one periodic stack of amorphous Al₂Hf₂O₇ and monolayer WSe₂, with two interfaces", "formula": "Al24Hf24W12H8O88Se24", "method": "A stack is periodic, with one perfect trigonal prismatic sheet of 12 formula units between the two faces of a film of the insulator. The film was melted and quenched alone by the learned potential PET-MAD, with every mass set to 25 u, and four hydrogens on each face, which extra anions balance (two H₂O in an oxide). Restraints kept it within 21 Å, the anions apart, and each hydrogen on an anion near its face. That potential, with D3's dispersion, laid the sheet on the film and set the stack's height. Then r²SCAN+rVV10 relaxed its atoms for up to about eight steps at Γ, and r²SCAN at one other k-point lined up the sheet and the film's middle by the potentials at their atoms. The insulator's edges are medians over 6 cells of the glass alone, which PET-MAD quenched and r²SCAN relaxed. They are from PBE0 with 1/ε∞ of exact exchange, in one snapshot of PET-MAD's zero-point and 300 K vibrations. The sheet is cut from the 2H crystal, as r²SCAN+rVV10 relaxes that. Its edges are the free sheet's in HSE06, each moved as spin–orbit coupling moves r²SCAN's. The code is our DFT code, but for the crystal, the spin–orbit shifts and the glass's ε∞, which are VASP's.", "check_against_measurements": {"summary": "This method failed its check, against 20 barriers for holes by photoemission on MoS₂ and WS₂ of one or more layers. A change of insulator was 1.31 eV off (root mean square), where 0.5 was allowed and predicting no change gives 1.28. The values were 1.0 eV off, and the worst, one each of TiO₂ and ZnO, 2.5 eV. Three changes of channel on silica were 0.95 eV off, against 0.57. Six conduction edges by internal photoemission were from 0.4 eV too low to 1.4 eV too high. These figures are from before hydrogen was tethered to the anions in the melt. The channel's gap, which the barrier for electrons subtracts, is unchecked, as are the density, the permittivity and the bonds.", "properties": {}}, "caveats": ["The barriers rest on the dipoles of the film's faces, which the potential and the assumed amount of hydrogen set, and the standard errors leave that out. The potential feels no long-range field, and nothing keeps a film unpolarised. So a stack's barriers are for the film's middle, between faces whose own can differ by 2 eV. An insulator that is grown on a sheet may meet it quite differently, and its screening of the sheet's gap isn't included.", "A stack has a gap if r²SCAN gives it over 0.3 eV at its one k-point. The others are averaged in, and the mean is unsound if they are the majority.", "By our own rule, a cell is partly crystallised if its cations' strongest Bragg peak is over half a perfect crystal's. Glassy ones have 0.15 to 0.4 of it, and some lie between.", "The hybrid's gaps of these glasses can miss those of real films by about 2 eV either way. Silica's is 9.9 eV against a measured 8.9 (Afanas'ev and Stesmans, 2000).", "The quick quench leaves defects in some films, such as molecules of water, or silicon with under four anions."], "this_stack": {"electron_barrier_ev": 1.568, "hole_barrier_ev": 3.311, "r2scan_gap_at_one_k_point_ev": 2.309}, "mean_of_all_stacks": {"electron_barrier_ev": 1.553, "hole_barrier_ev": 3.326, "percent_with_a_gap": 100.0}, "partly_crystallised": false, "strongest_bragg_peak_of_the_cations": 0.227, "closest_pair_across_without_hydrogen": {"atoms": "Se–O", "angstrom": 3.07}, "hydrogens_on_no_anion": 0, "quench_ps": 14.1, "structure_from_learned_potential": {"lattice_angstrom": [[11.424, 0.0, 0.0], [-5.712, 9.894, 0.0], [0.0, 0.0, 26.494]], "sites_fractional": [["W", 0.1629, 0.6518, 0.0612], ["Se", 0.8277, 0.3161, 0.9993], ["Se", 0.8308, 0.3175, 0.1251], ["W", 0.3298, 0.9839, 0.0625], ["Se", 0.9952, 0.6507, 0.9991], ["Se", 0.9975, 0.6506, 0.1251], ["W", 0.1629, 0.1499, 0.0622], ["Se", 0.8305, 0.8176, 0.0002], ["Se", 0.8299, 0.8166, 0.1257], ["W", 0.3309, 0.4831, 0.0613], ["Se", 0.9959, 0.1487, 0.9992], ["Se", 0.9973, 0.1519, 0.1252], ["W", 0.4958, 0.8164, 0.0627], ["Se", 0.1631, 0.4835, 0.9987], ["Se", 0.1625, 0.4829, 0.1219], ["W", 0.4958, 0.3162, 0.0629], ["Se", 0.1634, 0.9834, 0.9994], ["Se", 0.1632, 0.9841, 0.1253], ["W", 0.6633, 0.6502, 0.0628], ["Se", 0.3304, 0.3155, 0.9991], ["Se", 0.3291, 0.3173, 0.125], ["W", 0.8312, 0.9841, 0.0631], ["Se", 0.4979, 0.6511, 0.9995], ["Se", 0.4952, 0.649, 0.125], ["W", 0.663, 0.1508, 0.063], ["Se", 0.3313, 0.8187, 0.9993], ["Se", 0.3286, 0.8161, 0.1249], ["W", 0.83, 0.4837, 0.0625], ["Se", 0.4968, 0.1505, 0.0001], ["Se", 0.4961, 0.1499, 0.1258], ["W", 0.997, 0.8174, 0.0626], ["Se", 0.6625, 0.4821, 0.0005], ["Se", 0.6634, 0.4836, 0.1254], ["W", 0.9946, 0.3152, 0.0612], ["Se", 0.6641, 0.9834, 0.0013], ["Se", 0.6626, 0.9832, 0.1257], ["O", 0.9334, 0.8277, 0.8408], ["O", 0.6078, 0.7174, 0.8061], ["O", 0.3187, 0.0688, 0.5807], ["O", 0.37, 0.3623, 0.7238], ["O", 0.9349, 0.5075, 0.4217], ["O", 0.8164, 0.5222, 0.8034], ["O", 0.6235, 0.0978, 0.8946], ["O", 0.3246, 0.0447, 0.4411], ["Al", 0.7991, 0.0201, 0.3183], ["O", 0.1131, 0.7534, 0.8062], ["Al", 0.9547, 0.5524, 0.6606], ["Hf", 0.5815, 0.3787, 0.318], ["Hf", 0.6292, 0.6138, 0.5135], ["Hf", 0.7362, 0.4852, 0.4236], ["O", 0.3155, 0.5536, 0.7754], ["O", 0.9013, 0.0724, 0.5813], ["O", 0.171, 0.3119, 0.3306], ["Hf", 0.7365, 0.6498, 0.8231], ["O", 0.3751, 0.2889, 0.318], ["Hf", 0.5548, 0.9337, 0.3713], ["O", 0.5776, 0.5241, 0.4463], ["O", 0.3933, 0.4973, 0.3901], ["Hf", 0.7066, 0.8696, 0.756], ["O", 0.5641, 0.1925, 0.5512], ["O", 0.1211, 0.6453, 0.6259], ["Al", 0.5894, 0.627, 0.3856], ["Hf", 0.5802, 0.0594, 0.8234], ["Hf", 0.4348, 0.9781, 0.5748], ["Al", 0.3506, 0.6401, 0.3883], ["O", 0.5455, 0.767, 0.7133], ["O", 0.7584, 0.024, 0.3849], ["Hf", 0.0801, 0.2258, 0.557], ["Al", 0.8942, 0.1131, 0.425], ["O", 0.7817, 0.4853, 0.3464], ["O", 0.5776, 0.4786, 0.7912], ["Al", 0.1498, 0.6788, 0.5579], ["O", 0.3535, 0.4493, 0.2487], ["O", 0.0343, 0.7399, 0.3586], ["O", 0.7988, 0.743, 0.7504], ["O", 0.5683, 0.7587, 0.5213], ["O", 0.073, 0.233, 0.7513], ["Al", 0.9582, 0.5618, 0.3571], ["Al", 0.6613, 0.3857, 0.7737], ["O", 0.2103, 0.5512, 0.5485], ["O", 0.3276, 0.7974, 0.5402], ["O", 0.043, 0.3445, 0.6033], ["O", 0.8121, 0.8018, 0.5238], ["O", 0.5988, 0.2254, 0.7965], ["O", 0.3947, 0.9008, 0.64], ["O", 0.0779, 0.518, 0.7888], ["Hf", 0.685, 0.1606, 0.4962], ["Al", 0.4731, 0.133, 0.4067], ["O", 0.2341, 0.5435, 0.4394], ["O", 0.6915, 0.3466, 0.4791], ["Al", 0.1988, 0.6099, 0.2901], ["O", 0.5606, 0.542, 0.3247], ["O", 0.6109, 0.0043, 0.5463], ["O", 0.9333, 0.9, 0.6324], ["O", 0.4521, 0.3187, 0.6349], ["O", 0.5741, 0.5892, 0.672], ["O", 0.6242, 0.9434, 0.3048], ["O", 0.3389, 0.2592, 0.4997], ["O", 0.2251, 0.0227, 0.8455], ["Hf", 0.9493, 0.8643, 0.377], ["O", 0.4041, 0.6411, 0.6089], ["Al", 0.099, 0.902, 0.8092], ["O", 0.9839, 0.6493, 0.718], ["O", 0.2462, 0.2312, 0.4134], ["O", 0.6826, 0.8612, 0.6186], ["O", 0.8061, 0.1366, 0.6577], ["O", 0.224, 0.7723, 0.2887], ["Al", 0.0588, 0.0916, 0.7217], ["O", 0.8473, 0.6294, 0.6438], ["O", 0.1941, 0.5351, 0.2328], ["Hf", 0.8161, 0.4509, 0.5391], ["O", 0.3363, 0.7907, 0.3852], ["O", 0.9743, 0.2902, 0.4077], ["O", 0.875, 0.9193, 0.3229], ["O", 0.8366, 0.4103, 0.6144], ["O", 0.9804, 0.4209, 0.6914], ["O", 0.7143, 0.6327, 0.8964], ["O", 0.0712, 0.9553, 0.7498], ["Al", 0.2977, 0.3118, 0.6622], ["O", 0.6855, 0.4034, 0.7089], ["Hf", 0.1294, 0.4178, 0.7362], ["Hf", 0.2436, 0.878, 0.3477], ["O", 0.8142, 0.602, 0.4939], ["O", 0.2402, 0.4443, 0.673], ["Al", 0.3569, 0.4493, 0.3209], ["O", 0.6301, 0.4702, 0.5642], ["Al", 0.8993, 0.3011, 0.6414], ["Al", 0.8368, 0.0038, 0.6441], ["Hf", 0.115, 0.9668, 0.6021], ["Al", 0.392, 0.6648, 0.5416], ["O", 0.0405, 0.8622, 0.4536], ["Hf", 0.476, 0.5456, 0.747], ["Hf", 0.3165, 0.4023, 0.457], ["O", 0.0115, 0.5692, 0.5185], ["O", 0.1595, 0.0099, 0.3499], ["O", 0.1021, 0.062, 0.5355], ["Hf", 0.7418, 0.93, 0.5414], ["Hf", 0.2713, 0.7098, 0.7895], ["O", 0.7106, 0.0178, 0.7927], ["Al", 0.0193, 0.3181, 0.3394], ["O", 0.6183, 0.326, 0.2527], ["Hf", 0.0438, 0.4426, 0.4664], ["O", 0.1383, 0.8722, 0.6621], ["O", 0.7706, 0.6909, 0.3965], ["Hf", 0.6496, 0.475, 0.6499], ["O", 0.995, 0.0388, 0.4204], ["O", 0.1194, 0.3111, 0.4892], ["O", 0.2617, 0.3359, 0.592], ["O", 0.5847, 0.0825, 0.4329], ["O", 0.1533, 0.1397, 0.663], ["O", 0.321, 0.5906, 0.3226], ["Al", 0.5451, 0.7239, 0.6489], ["Al", 0.9507, 0.7736, 0.5062], ["O", 0.416, 0.8798, 0.8159], ["Al", 0.2178, 0.1878, 0.3488], ["Al", 0.2353, 0.7911, 0.6652], ["Hf", 0.439, 0.2692, 0.5616], ["Al", 0.2261, 0.4816, 0.609], ["O", 0.418, 0.5239, 0.5166], ["Hf", 0.1743, 0.0698, 0.4615], ["O", 0.8992, 0.1892, 0.3044], ["Hf", 0.9385, 0.7974, 0.6953], ["O", 0.8773, 0.9787, 0.7089], ["O", 0.8074, 0.0707, 0.4838], ["O", 0.072, 0.8025, 0.5558], ["Al", 0.9816, 0.5962, 0.7804], ["O", 0.2631, 0.7294, 0.7198], ["O", 0.5356, 0.7484, 0.3944], ["O", 0.8742, 0.3146, 0.515], ["O", 0.5671, 0.308, 0.3908], ["O", 0.4425, 0.0372, 0.3503], ["O", 0.0476, 0.4921, 0.3264], ["H", 0.3303, 0.3639, 0.2335], ["H", 0.1301, 0.514, 0.206], ["H", 0.6571, 0.2716, 0.2433], ["H", 0.2867, 0.4781, 0.2359], ["H", 0.94, 0.839, 0.877], ["H", 0.6466, 0.6224, 0.9202], ["H", 0.6324, 0.0433, 0.9203], ["H", 0.2677, 0.117, 0.8377]]}, "structure_after_r2scan": {"lattice_angstrom": [[11.424, 0.0, 0.0], [-5.712, 9.894, 0.0], [0.0, 0.0, 26.494]], "sites_fractional": [["W", 0.1945, 0.6083, 0.0644], ["Se", 0.8593, 0.2741, 0.0012], ["Se", 0.861, 0.2749, 0.1277], ["W", 0.3602, 0.9411, 0.0653], ["Se", 0.0273, 0.6084, 0.0017], ["Se", 0.0272, 0.6074, 0.1275], ["W", 0.1939, 0.1079, 0.0648], ["Se", 0.862, 0.7755, 0.0017], ["Se", 0.8605, 0.7747, 0.128], ["W", 0.3608, 0.4403, 0.0642], ["Se", 0.0273, 0.107, 0.0013], ["Se", 0.0269, 0.1083, 0.1277], ["W", 0.5266, 0.7751, 0.0648], ["Se", 0.1938, 0.441, 0.0012], ["Se", 0.1936, 0.4393, 0.1261], ["W", 0.5274, 0.2751, 0.0652], ["Se", 0.1942, 0.9413, 0.0019], ["Se", 0.1936, 0.9415, 0.1282], ["W", 0.6948, 0.6084, 0.0646], ["Se", 0.361, 0.2737, 0.0016], ["Se", 0.3604, 0.2748, 0.128], ["W", 0.8608, 0.9412, 0.0648], ["Se", 0.527, 0.6084, 0.0021], ["Se", 0.5273, 0.6078, 0.1275], ["W", 0.6937, 0.1085, 0.0648], ["Se", 0.3606, 0.7758, 0.0016], ["Se", 0.36, 0.7738, 0.1282], ["W", 0.8603, 0.4409, 0.0644], ["Se", 0.5259, 0.1082, 0.0024], ["Se", 0.5275, 0.1082, 0.1283], ["W", 0.0274, 0.7751, 0.065], ["Se", 0.6934, 0.4407, 0.0015], ["Se", 0.695, 0.4423, 0.1278], ["W", 0.026, 0.2734, 0.0639], ["Se", 0.6938, 0.9416, 0.0019], ["Se", 0.6938, 0.9414, 0.1278], ["O", 0.9248, 0.8355, 0.8407], ["O", 0.6016, 0.7269, 0.8054], ["O", 0.3103, 0.0801, 0.5794], ["O", 0.3624, 0.3723, 0.7232], ["O", 0.9272, 0.5194, 0.421], ["O", 0.8106, 0.5324, 0.8027], ["O", 0.6323, 0.0924, 0.8941], ["O", 0.3168, 0.0562, 0.4399], ["Al", 0.7898, 0.0312, 0.318], ["O", 0.1076, 0.7655, 0.8051], ["Al", 0.9485, 0.5645, 0.66], ["Hf", 0.5741, 0.3916, 0.3172], ["Hf", 0.6213, 0.6252, 0.5129], ["Hf", 0.728, 0.4962, 0.4229], ["O", 0.3096, 0.5649, 0.7737], ["O", 0.8937, 0.0827, 0.5807], ["O", 0.163, 0.3247, 0.3305], ["Hf", 0.7285, 0.6573, 0.8234], ["O", 0.3676, 0.3021, 0.3185], ["Hf", 0.5462, 0.9456, 0.3711], ["O", 0.5698, 0.5353, 0.4457], ["O", 0.3853, 0.5101, 0.3898], ["Hf", 0.6984, 0.8769, 0.7551], ["O", 0.5567, 0.206, 0.5505], ["O", 0.1144, 0.6586, 0.6251], ["Al", 0.5817, 0.6394, 0.3853], ["Hf", 0.5789, 0.0682, 0.8236], ["Hf", 0.4274, 0.991, 0.574], ["Al", 0.3421, 0.652, 0.3879], ["O", 0.5372, 0.7745, 0.7123], ["O", 0.7497, 0.0358, 0.3848], ["Hf", 0.0707, 0.2363, 0.556], ["Al", 0.8862, 0.1253, 0.4245], ["O", 0.774, 0.498, 0.3458], ["O", 0.5709, 0.4873, 0.79], ["Al", 0.1418, 0.6906, 0.5572], ["O", 0.3454, 0.4619, 0.2483], ["O", 0.0258, 0.7516, 0.3586], ["O", 0.7913, 0.7522, 0.7498], ["O", 0.5601, 0.7704, 0.5208], ["O", 0.0669, 0.2449, 0.7503], ["Al", 0.9504, 0.5738, 0.3566], ["Al", 0.6555, 0.3946, 0.7741], ["O", 0.2031, 0.5627, 0.5477], ["O", 0.3195, 0.81, 0.5397], ["O", 0.0366, 0.3561, 0.6026], ["O", 0.8042, 0.8142, 0.5222], ["O", 0.5967, 0.2361, 0.7986], ["O", 0.3885, 0.9137, 0.639], ["O", 0.0722, 0.5293, 0.7881], ["Hf", 0.6772, 0.1727, 0.4957], ["Al", 0.4654, 0.1451, 0.4057], ["O", 0.2258, 0.5554, 0.439], ["O", 0.6852, 0.3587, 0.4783], ["Al", 0.1908, 0.6215, 0.2889], ["O", 0.553, 0.5546, 0.3246], ["O", 0.604, 0.0173, 0.5462], ["O", 0.9239, 0.9082, 0.6313], ["O", 0.4442, 0.328, 0.6349], ["O", 0.5674, 0.598, 0.6705], ["O", 0.6146, 0.9535, 0.3049], ["O", 0.3295, 0.2698, 0.4988], ["O", 0.2119, 0.0338, 0.8468], ["Hf", 0.941, 0.8764, 0.3765], ["O", 0.397, 0.6513, 0.6079], ["Al", 0.0911, 0.9124, 0.8092], ["O", 0.976, 0.6602, 0.7175], ["O", 0.2373, 0.2433, 0.4129], ["O", 0.675, 0.8719, 0.6179], ["O", 0.8016, 0.1477, 0.6577], ["O", 0.2167, 0.7845, 0.2887], ["Al", 0.0513, 0.1021, 0.7215], ["O", 0.8397, 0.639, 0.6428], ["O", 0.181, 0.544, 0.2315], ["Hf", 0.8077, 0.4622, 0.5389], ["O", 0.3264, 0.8014, 0.3852], ["O", 0.9657, 0.3018, 0.4071], ["O", 0.8656, 0.9303, 0.3225], ["O", 0.829, 0.4205, 0.6141], ["O", 0.9757, 0.4339, 0.6904], ["O", 0.6954, 0.6275, 0.8949], ["O", 0.0636, 0.9657, 0.7496], ["Al", 0.29, 0.3215, 0.6617], ["O", 0.6777, 0.4121, 0.7088], ["Hf", 0.1243, 0.4299, 0.7356], ["Hf", 0.2352, 0.8891, 0.3476], ["O", 0.8061, 0.6135, 0.4935], ["O", 0.2336, 0.4543, 0.6718], ["Al", 0.3496, 0.4618, 0.3204], ["O", 0.6219, 0.4806, 0.5634], ["Al", 0.8931, 0.3122, 0.6412], ["Al", 0.8299, 0.0137, 0.6435], ["Hf", 0.1065, 0.9778, 0.6018], ["Al", 0.3843, 0.6765, 0.5407], ["O", 0.033, 0.8741, 0.4531], ["Hf", 0.4702, 0.5552, 0.7461], ["Hf", 0.3078, 0.4139, 0.4563], ["O", 0.0034, 0.581, 0.5181], ["O", 0.1515, 0.0226, 0.3497], ["O", 0.094, 0.0734, 0.535], ["Hf", 0.7335, 0.9417, 0.5406], ["Hf", 0.2659, 0.7216, 0.7887], ["O", 0.7065, 0.0284, 0.7905], ["Al", 0.0112, 0.3307, 0.339], ["O", 0.601, 0.3379, 0.251], ["Hf", 0.0353, 0.4545, 0.4661], ["O", 0.132, 0.8843, 0.6614], ["O", 0.7627, 0.7036, 0.3966], ["Hf", 0.6428, 0.4827, 0.6495], ["O", 0.9868, 0.0507, 0.4199], ["O", 0.1103, 0.3226, 0.4885], ["O", 0.2541, 0.3441, 0.5909], ["O", 0.577, 0.0948, 0.4324], ["O", 0.1443, 0.1493, 0.6623], ["O", 0.313, 0.603, 0.3221], ["Al", 0.5381, 0.7331, 0.648], ["Al", 0.9426, 0.7854, 0.5056], ["O", 0.4119, 0.8921, 0.8142], ["Al", 0.2095, 0.2004, 0.3484], ["Al", 0.2295, 0.8037, 0.6645], ["Hf", 0.429, 0.2808, 0.5612], ["Al", 0.22, 0.4919, 0.6078], ["O", 0.4111, 0.5347, 0.5162], ["Hf", 0.1669, 0.0819, 0.4609], ["O", 0.8904, 0.2005, 0.3047], ["Hf", 0.9313, 0.8083, 0.6948], ["O", 0.8705, 0.9872, 0.7081], ["O", 0.8006, 0.0838, 0.4835], ["O", 0.0631, 0.8132, 0.5553], ["Al", 0.976, 0.6075, 0.7799], ["O", 0.2549, 0.7397, 0.7189], ["O", 0.5271, 0.7605, 0.3945], ["O", 0.8669, 0.3269, 0.5145], ["O", 0.5597, 0.3195, 0.3898], ["O", 0.4343, 0.0485, 0.3496], ["O", 0.0403, 0.5045, 0.3261], ["H", 0.3305, 0.3801, 0.232], ["H", 0.1046, 0.5071, 0.2094], ["H", 0.6119, 0.2692, 0.2346], ["H", 0.277, 0.4873, 0.235], ["H", 0.9331, 0.8488, 0.8768], ["H", 0.6406, 0.6202, 0.9234], ["H", 0.6608, 0.0431, 0.9153], ["H", 0.258, 0.1282, 0.8392]]}, "definitions": "The barrier for holes is the channel's valence edge less the insulator's, and that for electrons is the insulator's conduction edge less the channel's. By our own rule, the glass's valence edge passes over one filled level for every 20 anions, which in oxides usually puts it 0.2 to 0.7 eV under the highest, and with nitrogen can put it further. Its conduction edge passes over up to as many empty levels that are spread over fewer than ten atoms.", "run_times": ["r²SCAN and HSE06 on the channel in our DFT code, 2 runs (3 to 12 atoms): 24 to 45 s each on 16 vCPUs (AMD EPYC, Intel Xeon).", "melt, quench and vibrations of the glass with PET-MAD, 6 runs (110 atoms): 1,183 to 3,055 s each on 4 vCPUs (AMD EPYC, Intel Xeon).", "r²SCAN relaxation of the glass in our DFT code, 6 runs (110 atoms): 103 to 421 s each on 16 vCPUs (AMD EPYC, Intel Xeon).", "levels of the glass in our DFT code, once with HSE06 and twice with dielectric-dependent PBE0, 6 runs (110 atoms): 289 to 497 s each on 16 vCPUs (AMD EPYC).", "melt and quench of the film with PET-MAD, 16 runs (144 atoms): 2,312 to 3,103 s each on 4 vCPUs (AMD EPYC).", "relaxation of the sheet on the film with PET-MAD and D3, 16 runs (180 atoms): 333 to 708 s each on 4 vCPUs (AMD EPYC, Intel Xeon).", "r²SCAN+rVV10 relaxation of the stack in our DFT code, 16 runs (180 atoms): 97 to 566 s each on 16 vCPUs (AMD EPYC, Intel Xeon)."]}